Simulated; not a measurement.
{"material": "amorphous Si₈₉Ba₁₁ oxide", "nominal_atomic_percent": {"Ba": 3.81, "O": 65.4, "Si": 30.8}, "how_its_cells_were_made": "The learned potential PET-MAD-S 1.6 cooled 6 melts of about 101 atoms (starting temperature 4100 to 4500 K) at 89 to 99 K/ps, with its pressure corrected to DFT's, to 45% of their starting temperature, and then to 300 K in a few ps. VASP, in r²SCAN+rVV10 without spin, then relaxed each glass's atoms and volume at 0 K. Springs kept the hot anions from pairing. So fast a quench leaves more disorder than a real glass has, and the composition may really crystallise or unmix.", "cell": "Number 2 of 6. One cell's values scatter about the glass's.", "atoms_in_the_cell": {"Ba": 4, "O": 66, "Si": 31}, "structure": {"method": "A learned potential's quench, last relaxed in r²SCAN+rVV10 by our DFT code.", "cubic_cell_side_angstrom": 11.481, "positions_angstrom": {"Ba": [[6.22, 3.88, 7.71], [6.96, 10.32, 0.79], [3.04, 1.49, 6.34], [7.3, 6.33, 0.03]], "O": [[10.31, 4.55, 5.35], [8.51, 9.46, 6.89], [8.9, 3.55, 7.36], [3.07, 8.03, 1.59], [10.19, 5.77, 0.44], [1.91, 8.31, 10.73], [8.62, 3.73, 0.26], [0.08, 0.51, 2.21], [10.68, 5.36, 7.82], [5.8, 8.1, 1.27], [8.17, 0.4, 8.03], [4.13, 2.73, 8.63], [10.89, 9.48, 5.88], [3.87, 1.28, 10.94], [7.06, 1.3, 3.85], [0.58, 0.63, 11.14], [5.28, 10.13, 10.51], [11.36, 3.44, 0.68], [5.64, 2.05, 6.05], [0.67, 0.55, 6.75], [3.17, 7.33, 6.48], [5.44, 5.27, 4.56], [1.41, 8.03, 8.23], [6.94, 3.8, 2.86], [4.66, 7.68, 3.6], [2.16, 9.75, 6.43], [9.15, 2.95, 3.85], [1.25, 7.98, 4.78], [0.74, 1.71, 4.48], [0.57, 3.2, 6.66], [4.98, 1.08, 1.8], [4.15, 0.12, 8.57], [1.04, 10.37, 9.28], [1.93, 1.39, 9.1], [0.44, 7.66, 1.3], [4.44, 3.51, 0.68], [10.28, 3.92, 9.8], [2.88, 5.87, 4.35], [9.85, 7.05, 2.75], [9.03, 10.36, 9.88], [10.86, 8.46, 10.0], [7.67, 6.26, 3.72], [10.42, 10.23, 0.55], [4.74, 0.31, 4.37], [7.64, 4.14, 5.4], [2.26, 3.46, 2.32], [9.5, 7.2, 5.57], [1.48, 10.07, 1.14], [8.67, 8.91, 4.2], [2.64, 0.64, 2.93], [3.9, 9.04, 8.4], [6.39, 2.18, 11.3], [2.14, 5.0, 0.55], [8.65, 1.36, 10.5], [6.89, 11.17, 5.81], [0.29, 5.29, 2.47], [4.27, 5.44, 2.23], [1.12, 5.71, 6.16], [8.17, 1.65, 1.64], [8.13, 5.3, 9.16], [9.87, 1.88, 5.87], [8.62, 8.39, 0.04], [10.68, 0.82, 8.97], [6.24, 10.03, 8.06], [1.06, 10.53, 4.15], [4.48, 10.09, 2.41]], "Si": [[0.94, 9.49, 5.36], [4.16, 0.13, 2.86], [9.42, 4.59, 8.52], [9.17, 0.38, 9.3], [6.11, 0.91, 5.09], [7.88, 2.43, 3.06], [3.56, 1.45, 9.35], [11.47, 1.75, 6.02], [2.07, 6.74, 5.43], [1.03, 4.21, 1.53], [8.9, 7.27, 4.03], [7.45, 10.65, 7.22], [4.91, 10.2, 8.99], [0.26, 11.11, 0.87], [9.18, 3.38, 5.55], [9.42, 8.85, 5.71], [7.97, 2.24, 0.15], [0.69, 0.45, 9.51], [0.9, 8.79, 9.56], [9.75, 9.27, 10.86], [2.72, 8.58, 7.43], [3.36, 4.38, 1.45], [4.33, 6.11, 3.71], [6.96, 4.85, 4.12], [1.1, 0.5, 3.47], [10.16, 4.21, 11.36], [11.41, 4.71, 6.52], [4.54, 8.46, 2.15], [10.94, 6.48, 1.74], [1.75, 8.5, 0.84], [4.89, 1.98, 0.45]]}}, "density": {"method": "The volume that VASP's r²SCAN+rVV10 gave after the learned potential's quench.", "known_error": "It was 4% from the measured density (root mean square) in 45 oxide glasses and dense films.", "g_per_cm3": 2.72}, "thermal_conductivity": {"method": "Calculated by the harmonic theory of Allen and Feldman, in r²SCAN+rVV10 without spin, by our plane-wave PAW DFT code. That relaxed the cell's atoms again at its volume, to 0.003 eV/Å, and found its force constants by perturbation theory, at 500 eV and Γ. They were interpolated to 4×4×4 wavevectors, with the long-ranged forces of the Born charges. A mode's diffusivity sums its couplings to the others by the heat flux, and we gave that sum's delta function a Gaussian's standard deviation of 1.4 meV, which is four spacings of the lower half of the modes. The modes have Bose–Einstein statistics, and the structure is frozen at every temperature. Anharmonicity, the long free paths of sound waves, any electrons' heat and a film's interfaces are left out.", "known_error": "It usually reads low, and it failed its check on films. For about 55 bulk oxide glasses at room temperature, it gave a median 0.8 of the measured value, and 0.65 to 1.1 for eight in ten. About a quarter of those were measured as diffusivities, which we multiplied by our own heat capacities. For 19 oxide and nitride films the median was 0.8 too, but that range was 0.5 to 1.6, and it predicted the changes between one laboratory's films no better than assuming none. In–Zn and In–Ga–Zn oxides read 0.45 to 0.75, and no oxide of Hf or Zr could be checked. Other temperatures are nearly unchecked, and the cold values can be much lower still, as Si₃N₄'s was at 100 K.", "at_300_k_w_per_m_k": 0.836, "along_x_y_and_z_at_300_k_w_per_m_k": [0.936, 0.754, 0.819], "by_temperature_w_per_m_k": {"100 K": 0.423, "150 K": 0.582, "200 K": 0.694, "250 K": 0.775, "300 K": 0.836, "400 K": 0.92, "500 K": 0.972, "600 K": 1.01}}, "dielectric_response": {"method": "Perturbation theory in r²SCAN+rVV10 by our DFT code, on a shifted 2×2×2 mesh, with the ions' part from the harmonic modes at Γ. One soft mode can dominate that part in a cell.", "known_error": "These weren't themselves checked against measurements. In 356 oxide cells both constants were a median 2% above those of a method in VASP, whose static constant erred by about 25% against measured oxides. That one was 1.6 to 1.8 times too high for five of nine films with much La or Zr, and only 0.4 to 0.6 of the four highest measured constants, those of Nb₂O₅, SrTa₂O₆, LaLuO₃ and a bismuth borate.", "electronic_dielectric_constant": 2.31, "static_dielectric_constant": 5.37, "mean_born_charges_e": {"Ba": 2.57, "O": -1.65, "Si": 3.18}}, "run_times": ["r²SCAN+rVV10 relaxation, perturbation theory with a field and Allen–Feldman sums in our DFT code (101 atoms): 495 s on 16 vCPUs (AMD EPYC)."]}